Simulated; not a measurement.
{"formula": "Sr3Hg2", "space_group": "P4/mbm", "property": "plasma frequency and Fermi velocity", "method": {"name": "r²SCAN", "program": "The DFT code and BoltzTraP2 26.3.1", "known_error": "In our tests on 28 metals, its plasma frequencies missed the measured ones by 13% in the median and were mostly too high, most of all in the magnets Fe and FeSn, at 1.7 and 2.6 times the measured."}, "notes": ["BoltzTraP2 interpolated the bands from 1008 irreducible k-points. The sums over the Fermi surface are at 300 K, without spin–orbit coupling. The plasma frequency is Drude's, unscreened. All electrons are taken to have one mean free path λ, which isn't calculated. Correlations that make electrons heavier are left out."], "values": {"plasma_frequency_eV": 2.91, "rms_fermi_velocity_1e5_m_per_s": 3.89, "resistivity_times_mean_free_path_1e-16_ohm_m2": 24.1, "lowest_plasma_frequency_eV": 2.66, "highest_plasma_frequency_eV": 3.37, "resistivity_times_mean_free_path_along_best_axis_1e-16_ohm_m2": 18.3, "resistivity_times_mean_free_path_along_worst_axis_1e-16_ohm_m2": 28.7}, "structure": {"cell": {"a": 8.89, "c": 4.604}, "sites": [["Sr", "2a", 0, 0, 0], ["Sr", "4h", 0.1561, 0.6561, 0.5], ["Hg", "4g", 0.3613, 0.8613, 0]], "relaxed_in": "r²SCAN", "starting_structure": "a calculated one from the Materials Project"}, "ground_state": {"method": "r²SCAN", "program": "dft", "energy_above_hull_meV_per_atom": 5, "magnetic_order": "none"}, "notes_on_the_results": {"notes": ["The plasma frequency is 2.66 eV in the ab plane and 3.37 along c, with a root mean square of 2.91. On their own k-mesh, these sums have 0.78 states per eV and atom at the Fermi level.", "The resistivity times λ is 28.7 × 10⁻¹⁶ Ω m² in the ab plane and 18.3 along c, with a harmonic mean of 24.1."]}, "run_times": {"this_property": ["r²SCAN single point with band energies (10 atoms, 160 k-points, bands at 33 k-points): 30 s on 4 vCPUs (AMD EPYC).", "r²SCAN single point with band energies, 8 runs (10 atoms, 160 k-points): from 13 s (bands at 74 k-points) to 43 s (bands at 1,008 k-points) on 16 vCPUs (AMD EPYC), summing to 3.0 min.", "BoltzTraP2, band interpolation and Boltzmann transport, 5 runs (10 atoms): from 4 s (7 bands, 33 irreducible k-points) to 11 s (8 bands, 1,008 irreducible k-points) on 4 vCPUs (AMD EPYC), summing to 29 s.", "Together these used 52 vCPU-minutes."]}}